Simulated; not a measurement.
{"formula": "YBiWO6", "space_group": "P-31c", "property": "electric field gradients and quadrupole couplings", "method": {"name": "r²SCAN", "program": "dft", "known_error": "In our tests on 74 crystals, 83 quadrupole couplings of various elements lay typically 10% from the measured ones, and within 25% four times in five, though small ones can be far off."}, "notes": ["The gradients are for atoms at rest. Vzz is the tensor's principal value of largest size. A coupling is the size of eQVzz/h, for the isotope's tabulated quadrupole moment Q (Stone, IAEA, INDC(NDS)-0833, 2021, and for Bi arXiv:2503.19488). The gradients are calculated with harder PAW data than usual, which can change the gradients at elements other than Bi by about a tenth.", "Spin–orbit coupling is left out, which can move the gradients at and beside Bi and W. In our tests it moved some heavy elements' by next to nothing, and Bi's in Bi₂Se₃ by over half.", "The remaining notes are on the crystal's structure and ground state.", "The gap in r²SCAN is typically 20 to 30% too narrow, by our tests.", "With spin–orbit coupling a gap in r²SCAN is usually too narrow, so it needn't be nearer the real one than the gap without."], "values": {"sites": {"Y": {"Vzz_1e21_V_per_m2": 7.81, "asymmetry": 0.0}, "Bi": {"Vzz_1e21_V_per_m2": -1.97, "asymmetry": 0.0, "Vzz_axis": "along c", "isotope": "209Bi", "quadrupole_coupling_size_MHz": 20.1, "highest_NQR_line_MHz": 3.35}, "W": {"Vzz_1e21_V_per_m2": 7.07, "asymmetry": 0.0}, "O": {"Vzz_1e21_V_per_m2": 3.83, "asymmetry": 0.36, "isotope": "17O", "quadrupole_coupling_size_MHz": 2.37, "highest_NQR_line_MHz": 0.693}}}, "structure": {"cell": {"a": 5.549, "c": 9.505}, "sites": [["Y", "2c", "1/3", "2/3", 0.25], ["Bi", "2b", 0, 0, 0], ["W", "2d", "2/3", "1/3", 0.25], ["O", "12i", 0.0432, 0.3802, 0.6372]], "relaxed_in": "r²SCAN", "starting_structure": "a calculated one from the Alexandria database"}, "ground_state": {"method": "r²SCAN", "program": "dft", "energy_above_hull_meV_per_atom": 118, "magnetic_order": "none"}, "notes_on_the_results": {"notes": ["By Löwdin's projections, Bi's p orbital along the axis of Vzz holds 0.49 electrons, and the two across it 0.48 each on average. These counts move charge from anions to cations, so they compare only between sites with like neighbours, and to about 0.03 electron. In our tests an imbalance of under 0.2 electron followed the gradient poorly."]}, "run_times": {"this_property": ["r²SCAN single point with electric field gradients (18 atoms, 196 k-points, 800 eV cutoff): 39 s on 4 vCPUs (AMD EPYC).", "r²SCAN single point (18 atoms, 196 k-points): 19 s on 4 vCPUs (AMD EPYC).", "Together these used 3.9 vCPU-minutes."]}}